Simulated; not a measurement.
{"material": "P4₂/mnm MgF₂(110) on Fm-3m TaC(100)", "what": "A dielectric film's permittivity, and the inverse capacitance of its ideal interface, calculated in r²SCAN+rVV10", "check_against_measurements": "The interface capacitance from this method failed its check against measurements, so it is only an ideal, abrupt interface's and shouldn't be taken for a real device's. On six measured capacitors it did worse than guessing, being about 60 m²/F too low for two of amorphous Al₂O₃, for which sapphire stood in, and from 7 too low to 9 too high for the others. The permittivities were far better than guessing, but also missed the bars that were set beforehand: the static one through a few crystals with soft modes, and the electronic one narrowly.", "cell": {"method": "Both lattices are from r²SCAN+rVV10 in VASP, and the electrode is strained to fit the film. This is the pair's smallest fit, whose faces needn't be those that would grow. The learned potential PET-MAD, with D3's dispersion, relaxed 32 placings and chose the endings and how the two lie. r²SCAN+rVV10 in our DFT code then relaxed the stack to 0.01 eV/Å, within any symmetry that it nearly had, and with the electrode's last 3 Å held where that potential left it. The DFT runs have no spin. It wasn't searched for unstable modes, and nothing tests whether the two would react.", "film": {"bulk_lattice_lengths_A": [4.586, 4.586, 3.027], "atoms": 42, "thickness_between_outer_atoms_A": 22.2, "plane_at_the_interface_before_relaxing": "1 F"}, "electrode": {"bulk_lattice_lengths_A": [4.455, 4.455, 4.455], "atoms": 20, "thickness_between_outer_atoms_A": 9.1, "plane_at_the_interface_before_relaxing": "2 Ta and 2 C", "strain_in_the_plane": "+2.9% and −3.9%"}, "shortest_distance_across": "2.25 Å, from the electrode's Ta to the film's F"}, "definitions": "The permittivity is along the film's normal. For a film of thickness t, 1/C per area is t/(ε ε₀) plus this one interface's inverse capacitance, and a capacitor's other interface adds its own. t counts from where the film would begin if all its atoms had the density of its middle, and each Å by which that plane is moved into the film adds 11.29/ε m²/F. A negative value only means that the film acts thinner than t. The added oxide thickness is the same quantity in Å of SiO₂. The electrode's imperfect screening is included. A small part of that, the Fermi level's rise within its bands, was worked out from its levels outside the program. Here t counts from 1.77 Å above the electrode's highest atom. Our DFT code's own output counts t from the input's dielectric_boundary, midway between the two sides, and lacks that small part, so it prints another value.", "with_relaxed_ions": {"method": "r²SCAN+rVV10, on 9×4 k-points with 0.15 eV of Gaussian smearing. A charged sheet over the film draws in 3×10¹² electrons per cm², and the values come from a straight line through the potential's change in the film. The ions relax in its field, at 0 K, with the film free along its normal and in shear but clamped in its plane. Constant forces cancel those that the first relaxation left.", "program": "Our DFT code (PAW, 500 eV)", "known_error": "The permittivity was a median of 4% from measurements at room temperature, on 39 crystals, but four of the five measured above 30 came out 18 to 110% too high. The inverse capacitance failed its check, and in trials on about 40 stacks a thicker film, a tighter relaxation or an electrode's finer k-mesh moved it by up to 0.8 m²/F, but for one that then fell into another structure.", "errors_from_the_lines_bend_and_any_leak_alone": {"permittivity": 0.03, "inverse_capacitance_m2_per_F": 0.1}, "static_permittivity": 5.39, "inverse_interface_capacitance_m2_per_F": -2.7, "added_oxide_thickness_A": -0.9}, "with_frozen_ions": {"method": "r²SCAN+rVV10, on 9×4 k-points with 0.15 eV of Gaussian smearing. A charged sheet over the film draws in 3×10¹² electrons per cm², and the values come from a straight line through the potential's change in the film. The ions are frozen.", "program": "Our DFT code (PAW, 500 eV)", "known_error": "The permittivity was 5% too high on average, against 36 measured crystals. This inverse capacitance wasn't compared with measurements. A k-mesh twice as fine moved it by up to 0.3 m²/F on ten electrodes. VASP repeated it within 0.5 on five of the six stacks that had a value in both codes.", "errors_from_the_lines_bend_and_any_leak_alone": {"permittivity": 0.001, "inverse_capacitance_m2_per_F": 0.05}, "electronic_permittivity": 1.96, "inverse_interface_capacitance_m2_per_F": -0.3, "added_oxide_thickness_A": -0.1}, "bulk_crystal": {"method": "The dielectric response of the film's bulk crystal in r²SCAN+rVV10, along the film's normal, at 0 K and in a fixed cell", "program": "our DFT code", "known_error": "Against measurements, the electronic value was 5% too high on average (41 crystals). The static one was a median of 5% off (43), but up to 60% too high where a mode is soft, and over three times too high in rutile.", "pressure_at_this_lattice_GPa": 1.2, "static_permittivity": 5.29, "electronic_permittivity": 1.96}, "structure": {"about": "As relaxed above. The first 42 atoms are the film's.", "cell_in_the_plane_A": [[3.027, 0.0], [0.0, 6.486]], "symbols": "F Mg Mg F F F F Mg Mg F F F F Mg Mg F F F F Mg Mg F F F F Mg Mg F F F F Mg Mg F F F F Mg Mg F F F Ta C Ta C Ta C Ta C Ta C Ta C Ta C Ta C Ta C Ta C", "positions_A": "3.03 3.24 39.35; 0.00 0.00 37.92; 1.51 3.24 38.21; 1.51 5.26 38.13; 1.51 1.22 38.13; 3.03 3.24 36.79; 3.03 0.00 36.01; 0.00 3.24 34.83; 1.51 0.00 34.71; 1.51 1.95 34.78; 1.51 4.53 34.78; 0.00 0.00 33.45; 0.00 3.24 32.83; 0.00 0.00 31.48; 1.51 3.24 31.54; 1.51 5.20 31.50; 1.51 1.28 31.50; 0.00 3.24 30.24; 0.00 0.00 29.52; 0.00 3.24 28.26; 1.51 0.00 28.24; 1.51 1.96 28.25; 1.51 4.52 28.25; 0.00 0.00 26.96; 0.00 3.24 26.28; 0.00 0.00 24.99; 1.51 3.24 24.99; 1.51 5.20 24.99; 1.51 1.28 24.99; 0.00 3.24 23.70; 0.00 0.00 23.02; 3.03 3.24 21.71; 1.51 0.00 21.75; 1.51 1.96 21.73; 1.51 4.52 21.73; 0.00 6.48 20.46; 0.00 3.24 19.74; 0.00 0.00 18.51; 1.51 3.24 18.42; 1.51 5.22 18.47; 1.51 1.26 18.47; 3.03 3.24 17.19; 0.00 3.24 6.22; 1.51 1.62 6.00; 1.51 1.62 8.36; 3.03 3.24 8.29; 3.03 3.24 10.57; 1.51 1.61 10.57; 1.51 1.68 12.79; 3.03 3.24 12.77; 3.03 3.24 14.94; 1.51 1.60 15.08; 0.00 6.48 6.22; 1.51 4.86 6.00; 1.51 4.86 8.36; 3.03 6.48 8.29; 3.03 6.48 10.51; 1.51 4.87 10.57; 1.51 4.80 12.79; 3.03 6.48 12.81; 3.03 6.48 14.90; 1.51 4.88 15.08"}, "run_times": ["structure search with the learned potential PET-MAD and D3 (62 atoms): 132 s on 16 vCPUs (AMD EPYC).", "r²SCAN+rVV10 relaxation of the stack in our DFT code (62 atoms): 108 s on 16 vCPUs (AMD EPYC).", "r²SCAN+rVV10 gating of the stack with frozen ions in our DFT code (62 atoms): 148 s on 16 vCPUs (AMD EPYC).", "r²SCAN+rVV10 gating of the stack with relaxed ions in our DFT code (62 atoms): 540 s on 16 vCPUs (AMD EPYC).", "r²SCAN+rVV10 dielectric response of the bulk crystal in our DFT code (6 atoms): 23 s on 16 vCPUs (AMD EPYC)."]}